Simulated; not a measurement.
{"formula": "BaAl2(P2O7)2", "space_group": "P-1", "property": "point defect", "of": {"defect": "Cl on O's site", "site": ["O", "2i", 0.0747, 0.6762, 0.2627]}, "method": {"name": "r²SCAN supercell at one k-point, searched from several starting structures in PBEsol, corrected for its size, and set against HSE06's band edges", "program": "VASP 6.6.1, with our DFT code for the band edges and the permittivity, and pydefect 0.10.1 for the correction"}, "notes": ["The remaining notes are on the crystal's structure and ground state.", "The gap in r²SCAN is typically 20 to 30% too narrow, by our tests."], "caution": "Some of these results are doubtful; see the notes after them.", "values": {"host_band_gap_eV": 7.47, "stable_charges": [1, -1], "transition_levels": [{"charges": "+1/-1", "above_valence_band_eV": 4.08, "below_conduction_band_eV": 3.39}], "formation_energy_with_fermi_level_at_valence_band_top_eV": {"+1": -1.4, "0": 3.18, "-1": 6.76, "-2": 14.35, "-3": 22.16}, "formation_energy_with_fermi_level_in_mid_gap_eV": 2.34, "growth_for_these_energies": {"favours_the_defect": "most", "chemical_potentials_from_elements_at_0_K_eV": {"Cl": -1.48, "O": -3.21}, "in_equilibrium_with": ["elemental P", "solid AlPO₄ from the Materials Project", "solid BaCl₂ from the Materials Project", "solid AlP₃O₉ from the Materials Project"]}, "capture_of_a_carrier": {"charge_before": 0, "captures": "electron", "zero_phonon_line_eV": 3.9, "relaxation_energy_eV": 2.29, "mean_phonon_energy_meV": 61, "huang_rhys_factor": null, "classical_barrier_to_nonradiative_capture_eV": 0.28, "emission_peak_if_radiative_eV": 1.6, "emission_width_at_300_K_eV": 0.97}}, "structure": {"cell": {"a": 6.041, "b": 6.088, "c": 7.778, "alpha": 96.59, "beta": 102.3, "gamma": 104.67}, "sites": [["Ba", "1a", 0, 0, 0], ["Al", "2i", 0.3775, 0.6907, 0.2293], ["P", "2i", 0.1808, 0.4648, 0.8073], ["P", "2i", 0.4881, 0.2444, 0.3372], ["O", "2i", 0.0747, 0.6762, 0.2627], ["O", "2i", 0.2259, 0.6382, 0.9772], ["O", "2i", 0.2464, 0.6144, 0.6593], ["O", "2i", 0.3238, 0.3692, 0.2371], ["O", "2i", 0.3328, 0.3001, 0.8288], ["O", "2i", 0.4293, 0.0077, 0.2225], ["O", "2i", 0.4789, 0.2409, 0.5271]], "relaxed_in": "r²SCAN", "starting_structure": "a guess, made by putting other elements into another crystal's structure, and relaxing or resizing it with learned potentials"}, "ground_state": {"method": "r²SCAN", "program": "our DFT code", "energy_above_hull_meV_per_atom": 0, "magnetic_order": "none"}, "notes_on_the_results": {"notes": ["Charges from +1 to −3 were calculated, in a supercell of 84 atoms whose images lie 9.6 Å apart. There, at one mean-value k-point, away from Γ, VASP relaxed 20 defect structures with PBEsol, and then, with r²SCAN, the best at each charge that the defect held. A relaxation stops, often at its first step in the second functional, once it is predicted to gain under 4 meV more in the first or 8 meV in the second, and that gain is counted. One that runs out of steps may have up to 50 meV left. The size correction (after Kumagai and Oba) uses a static permittivity of 5.5 to 7.7 by axis. Of three sites it is on the one that is lowest at a charge of +1, by 0.15 and 0.40 eV in PBEsol. Its other charges were started only there, and on another site its levels may differ. Of the seven sites that O has, only three were calculated.", "Aligned by the mean electrostatic potential, HSE06's valence-band top lies 0.88 eV below r²SCAN's, and its conduction-band bottom 0.27 eV above r²SCAN's, whose gap is 6.32 eV with the supercell's settings. Unless it is said below, a deep level stays put while those edges move, so its depth changes by that edge's shift.", "The level (+1/−1) takes more than one electron at once (negative U), and there the charge 0 lies 0.50 eV higher.", "At a charge of +1, it has 1 P at 2.01 Å and 1 Al at 2.55 Å, where O had 1 P at 1.51 Å and 1 Al at 1.88 Å, and lies 0.7 Å off the site. At a charge of −1, it has 12 O at 2.98 to 3.63 Å, 5 P at 3.19 to 3.57 Å and 2 Ba at 3.25 to 3.28 Å, where O had 3 P at 1.51 to 3.62 Å, 1 Al at 1.88 Å, 5 O at 2.46 to 3.14 Å and 1 Ba at 3.04 Å (of which 1 Al is now 3.97 Å away), and lies 2.6 Å off the site, and 2 Ba atoms have moved 0.8 Å off their sites.", "At a charge of −3 it or the atoms near it can rearrange, but the best such structure that was found misses being stable by 0.45 eV where it comes nearest: it has 10 O at 2.94 to 3.48 Å, 2 Ba at 3.11 to 3.21 Å and 5 P at 3.40 to 3.55 Å, where O had 2 P at 1.51 to 3.52 Å, 1 Al at 1.88 Å, 4 O at 2.46 to 3.14 Å and 1 Ba at 3.04 Å (of which 1 Al is now 3.82 Å away), and lies 2.6 Å off the site, and 2 O atoms have moved 0.7 to 1.0 Å away from the defect's site.", "At a charge of 0 the defect can capture an electron from the conduction-band bottom, which frees 3.90 eV. The atoms then move, by 11.6 amu^½ Å in mass-weighted distance, and give 2.29 eV to phonons, so the emission peaks at 1.60 eV. Of that relaxation, 0.46 eV is the correction for the cell's size, mostly for the ions' polarisation beyond it. The motion and its forces are only those within the cell. By the forces that set off that motion, the phonons' mean energy is 61 meV, and so the Huang–Rhys factor is 38. That makes the band 0.88 eV wide at half its height in the cold, and 0.97 eV at 300 K. The two states' parabolas cross 0.28 eV up, which is the classical barrier to capture without light. Any error in HSE06's gap passes into these energies. This capture is at the level (0/−1), 3.58 eV above the valence-band top and 3.90 eV below the conduction-band bottom. That isn't among the levels above, since the state at a charge of 0 misses being stable by 0.50 eV where it comes nearest. In that state, with one unpaired electron and 86% of the atoms' spin on one P, one Cl and one O, it has 2 P at 2.55 to 3.28 Å, 5 O at 2.82 to 3.11 Å and 1 Ba at 3.31 Å, where O had 1 P at 1.51 Å, 1 Al at 1.88 Å, 4 O at 2.46 to 3.14 Å and 1 Ba at 3.04 Å (of which 1 Al is now 3.38 Å away), and lies 1.8 Å off the site. Stiff modes rule the phonons' mean energy, and far softer ones the atoms' motion, so that Huang–Rhys factor can't be trusted. The electron is taken from its band's edge, though by this method it first traps itself in this crystal, by 0.94 eV, which would lower the zero-phonon line by as much. In our tests in GaN, this method's emission peaks were 0.15 to 0.9 eV too low.", "Cl₂ and O₂ are taken as no richer than at 1000 K and 1 bar, and all else is at 0 K. With the Fermi level less than 1.40 eV above the valence-band top, or less than 0.71 eV below the conduction-band bottom, its energy is below zero, so it would form until it had pushed the Fermi level back.", "The size correction reaches 2.1 eV, so the energy at a charge of −3 is less sure. At a charge of −1 it has moved so far that it is really an interstitial beside a vacancy. Only the nearest neighbours are listed, so longer bonds may be left out. HSE06 often makes so wide a gap too narrow, by a few tenths of an eV or, in the widest, by over 2 eV, so levels may lie further from one edge or both than is given, and one just inside the true gap may be missed. The edges' error also passes into the formation energies of charged states, and of those with a shallow or localised carrier."], "on_the_method": {"known_error": "Twenty donors' levels were 0.15 eV from measured ones on average, but the seven deeper than 0.1 eV were 0.4 off and the worst 1.4; formation energies were 0.5 eV off for Schottky and Frenkel pairs, nearly all in halides, and a like calculation of neutral oxygen vacancies was 0.8 eV off."}}, "run_times": {"this_property": ["Our DFT code, r²SCAN single point (21 atoms, 45 k-points): 14 s on 4 vCPUs (AMD EPYC).", "Our DFT code, HSE06 single point with band energies (21 atoms, 18 k-points, bands at 2 k-points): 75 s on 16 vCPUs (AMD EPYC).", "Our DFT code, r²SCAN single point with band energies (21 atoms, 80 k-points, bands at 4 k-points): 8 s on 16 vCPUs (AMD EPYC).", "Our DFT code, r²SCAN DFPT Γ-point phonons, permittivity and Born charges with their ground state (21 atoms, 45 k-points, further k-points of its own for the field's response): 46 s on 16 vCPUs (AMD EPYC).", "pydefect, finite-size charge corrections, 23 runs: 2 to 3 s each on 4 vCPUs (AMD EPYC), summing to 57 s.", "Its runs, timed or not, include those on the perfect crystal, and any on an element, but not those behind its hull of competing phases."]}}